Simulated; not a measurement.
{"material": "Fe₂As on ZnO(000-1)", "family": "contacts to zinc oxide and gallium oxide", "design": {"semiconductor": "ZnO", "face": "(000-1)", "contact": "Fe2As"}, "name": "Fe₂As on ZnO(000-1)", "semiconductor": "ZnO", "semiconductor_face": "(000-1)", "contact": "Fe2As", "contact_structure": "relaxed from COD 1011298", "contact_space_group": "P4/nmm", "spin": "collinear, started from parallel moments", "terminating_element": null, "segregated_element": null, "method": "Periodic cells of alternating semiconductor and contact, each with two interfaces and its own orientation of the contact, which takes the strain. The learned potential PET-MAD chose each cell's endings and arrangement. Our DFT code then relaxed all but the semiconductor's middle in r²SCAN (PAW, 480 eV). That build's own runs of the bulk crystals set its energies and levels against tables of the crystals' lattices, energies of formation and HSE06 band edges. Those tables and the comparison with measurements were made beforehand, with older builds of our DFT code. A barrier joins r²SCAN's Fermi level to the bulk's HSE06 band edges through the electrostatic potential in that middle, with spin–orbit coupling in the valence edge. It is the named face's, and the interface energy is the mean of that face's and the opposite one's. The interface energy is against the bulk semiconductor and the strained contact, whose strain energy is r²SCAN's, at the chemical potentials given, which are in the middle of any range that is left free, and against the pure element for any added atoms. What any stress in that crystal adds to their difference is taken out. The comparison with measurements doesn't test that strain energy. The interface energy with no reservoir has each cell at the potentials that favour it least, of those that the two crystals allow. A relaxation has settled once its forces are under 0.12 eV/Å and the next step promises under 0.03 eV, or once they are under 0.35 eV/Å and two steps have gained under 0.03 eV.", "check_against_measurements": {"summary": "This method failed its comparison with measurements on such contacts. Against published electron barriers of 28 contacts on ZnO and β-Ga₂O₃, it was 0.57 eV off (root mean square), and 0.28 eV too low on average. The difference between two contacts was 0.75 eV off, which is worse than the 0.25 eV of predicting none, as it makes barriers vary with the metal far more than measured ones do. Compounds and interface energies are unchecked. That comparison came before the search was made to favour stoichiometric faces, and a rerun of most of its cases was still worse than predicting none. The calculated gaps of ZnO and β-Ga₂O₃ are only 2.50 and 4.19 eV, against a measured 3.35 (as quoted in Allen's thesis, University of Canterbury, 2008) and 4.88 (as quoted by Mock et al., Physical Review B 96, 245205, 2017), so hole barriers are probably too low. So these values are this method's, and aren't known to be a real contact's.", "properties": {}}, "notes": ["with one cell, the barrier is that of the arrangement found, and another search could give a different one", "on this polar face the barrier is rough, as the potential's slope in the semiconductor's middle is followed in a straight line to the face", "arsenic's chemical potential is against its layers as r²SCAN relaxed them, which lie much further apart than in grey arsenic", "every interface is clean and at 0 K; the search lets the outer 3 to 4 Å of each crystal mix, which for a reactive metal can take up most or all of the contact, as that may be only 11 Å thick", "the search is short and can miss the lowest arrangement, and the barriers have no image lowering or band bending", "the k-mesh is shifted to leave out the zone's centre, so states at a band's very edge aren't sampled; a negative barrier means that the Fermi level lies in the band, and its size is rough", "VASP supplied the band edges' small steps from the k-mesh to the true extrema, and the spin–orbit shift", "in choosing the cells, any more or less O than a stoichiometric face has was priced at whichever end of the semiconductor's range of chemical potentials favours it least", "the search could add or remove outer atoms, so the element that meets the contact needn't be the one that usually ends this face"], "caution": "Some of these results are doubtful; see the notes after them.", "electron_barrier_eV": 0.23, "hole_barrier_eV": 2.27, "hse06_band_gap_eV": 2.5, "interface_energy_J_per_m2": 1.26, "interface_energy_with_no_reservoir_J_per_m2": 1.3, "values_are": "means over the cells", "cells_without_a_result": 0, "barrier_standard_error_eV": 0.27, "barrier_standard_error_is": "from the 0.27 eV by which such a contact's cells usually scatter", "chemical_potentials_against_the_elements_eV": {"Zn": -1.64, "O": -1.64, "Fe": -0.02, "As": -0.04}, "cells": [{"contact_face": "(001)", "contact_strains_percent": [4.2, 0.3], "area_angstrom2": 45.4, "formula": "As19Fe30O45Zn45", "electron_barrier_eV": 0.23, "hole_barrier_eV": 2.27, "interface_energy_J_per_m2": 1.26, "rough_electron_barrier_at_the_opposite_face_eV": -0.19, "k_mesh": [6, 4, 1], "largest_force_eV_per_angstrom": 0.089, "relaxation_settled": true, "thickest_mixed_layer_angstrom": 0.0, "contact_atoms": 49, "contact_atoms_over_3.6_angstrom_from_the_semiconductors": 38, "structure_from_the_learned_potential": {"lattice_angstrom": [[4.858, 2.805, 0.0], [-6.478, 5.61, 0.0], [-0.721, 2.352, 37.953]], "species": ["Fe", "Fe", "Fe", "As", "As", "As", "Fe", "Fe", "Fe", "Fe", "Fe", "Fe", "As", "As", "As", "As", "As", "Zn", "Zn", "Zn", "Zn", "Zn", "O", "O", "O", "O", "O", "Zn", "Zn", "Zn", "Zn", "Zn", "O", "O", "O", "O", "O", "Zn", "Zn", "Zn", "Zn", "Zn", "O", "O", "O", "O", "O", "Zn", "Zn", "Zn", "Zn", "Zn", "O", "O", "O", "O", "O", "Zn", "Zn", "Zn", "Zn", "Zn", "O", "O", "O", "O", "O", "Zn", "Zn", "Zn", "Zn", "Zn", "O", "O", "O", "O", "O", "Zn", "Zn", "Zn", "Zn", "Zn", "O", "O", "O", "O", "O", "Zn", "Zn", "Zn", "Zn", "Zn", "O", "O", "O", "O", "O", "Zn", "Zn", "Zn", "Zn", "Zn", "O", "O", "O", "O", "O", "Fe", "Fe", "Fe", "Fe", "As", "As", "As", "As", "As", "Fe", "Fe", "Fe", "Fe", "Fe", "Fe", "Fe", "Fe", "As", "As", "As", "Fe", "Fe", "Fe", "Fe", "Fe", "Fe", "As", "As", "As", "Fe", "Fe", "Fe"], "cartesian_positions_angstrom": [[0.612, 1.413, -17.181], [1.507, 5.529, -17.271], [-2.45, 4.753, -16.315], [-1.326, 2.364, -16.067], [-0.345, 6.022, -16.047], [2.589, 1.373, -15.945], [-2.037, 6.574, -14.572], [3.104, 3.302, -14.67], [-4.583, 5.098, -14.735], [0.504, 1.866, -14.686], [-3.179, 2.888, -14.516], [-0.842, 4.24, -14.426], [-6.398, 5.654, -13.316], [-2.829, 4.924, -13.246], [1.285, 3.51, -13.336], [-1.339, 2.394, -13.123], [-0.169, 6.019, -13.11], [0.009, 0.019, -10.817], [1.598, 2.878, -10.819], [-3.207, 5.571, -10.756], [-1.599, 2.77, -10.643], [-0.019, 5.657, -10.633], [1.654, 0.974, -10.222], [3.242, 3.694, -10.094], [-1.658, 6.588, -10.094], [-3.214, 3.719, -10.056], [-0.011, 3.776, -10.078], [1.627, 0.952, -8.189], [3.243, 3.724, -8.1], [-1.632, 6.567, -8.095], [-3.233, 3.745, -8.056], [0.005, 3.745, -8.074], [-0.012, 5.622, -7.51], [-1.613, 2.795, -7.507], [-3.253, 5.628, -7.527], [1.622, 2.797, -7.52], [0.029, 0.024, -7.528], [-3.245, 5.62, -5.524], [-1.618, 2.802, -5.508], [-0.004, 5.614, -5.508], [0.008, 0.008, -5.528], [1.622, 2.8, -5.522], [1.619, 0.939, -4.914], [-3.238, 3.748, -4.923], [-1.624, 6.553, -4.922], [3.241, 3.737, -4.921], [0.004, 3.742, -4.92], [1.619, 0.935, -2.929], [-3.239, 3.74, -2.929], [-1.619, 6.545, -2.929], [3.239, 3.74, -2.929], [0.0, 3.74, -2.929], [-3.239, 5.61, -2.296], [-1.619, 2.805, -2.296], [0.0, 5.61, -2.296], [0.0, 0.0, -2.296], [1.619, 2.805, -2.296], [-3.239, 5.61, -0.316], [-1.619, 2.805, -0.316], [0.0, 5.61, -0.316], [0.0, 0.0, -0.316], [1.619, 2.805, -0.316], [1.619, 0.935, 0.316], [-3.239, 3.74, 0.316], [-1.619, 6.545, 0.316], [3.239, 3.74, 0.316], [0.0, 3.74, 0.316], [1.619, 0.935, 2.296], [-3.239, 3.74, 2.296], [-1.619, 6.545, 2.296], [3.239, 3.74, 2.296], [0.0, 3.74, 2.296], [-3.239, 5.61, 2.929], [-1.619, 2.805, 2.929], [0.0, 5.61, 2.929], [0.0, 0.0, 2.929], [1.619, 2.805, 2.929], [-3.246, 5.606, 4.902], [-1.619, 2.795, 4.9], [0.002, 5.602, 4.894], [-0.003, 0.002, 4.906], [1.619, 2.8, 4.908], [1.62, 0.932, 5.546], [-3.239, 3.732, 5.534], [-1.617, 6.538, 5.523], [3.236, 3.738, 5.55], [-0.005, 3.738, 5.54], [-1.6, 6.529, 7.482], [-3.226, 3.718, 7.495], [-0.023, 3.739, 7.508], [-4.862, 6.536, 7.526], [3.227, 3.736, 7.529], [-1.625, 8.386, 8.119], [1.588, 2.803, 8.133], [-3.219, 5.593, 8.124], [-1.623, 2.806, 8.181], [0.014, 5.611, 8.178], [-3.164, 5.567, 10.07], [4.76, 2.761, 10.093], [1.583, 2.86, 10.11], [0.054, 5.637, 10.137], [-1.606, 2.73, 10.173], [-4.848, 6.491, 10.505], [3.206, 3.701, 10.674], [-1.593, 6.498, 10.779], [-0.062, 3.79, 10.803], [-3.196, 3.752, 10.82], [-4.823, 6.474, 12.33], [-0.338, 4.096, 12.674], [-1.581, 6.231, 12.675], [-3.024, 4.017, 12.691], [1.634, 2.913, 13.144], [4.705, 2.855, 13.249], [-1.596, 2.644, 13.883], [0.266, 5.902, 14.103], [-3.45, 5.901, 13.98], [-1.67, 4.736, 14.812], [3.164, 3.372, 14.857], [0.452, 3.65, 14.922], [1.045, 1.338, 14.921], [-1.558, 7.127, 15.089], [-0.921, 2.495, 16.262], [-3.36, 6.461, 16.265], [0.072, 5.668, 16.436], [-5.471, 5.5, 16.681], [-2.056, 4.469, 17.028], [1.72, 3.851, 16.736], [1.208, 1.801, 17.844], [-1.564, 6.568, 17.846], [-2.612, 2.65, 18.305], [3.674, 3.121, 17.566], [-4.042, 4.867, 18.284], [-0.034, 3.912, 18.312], [-0.672, 1.923, 19.451], [-3.498, 6.927, 19.333], [0.338, 5.835, 19.669], [-6.328, 5.363, 19.635], [-1.899, 5.003, 19.58], [2.095, 3.424, 19.692]]}, "structure_relaxed_in_r2scan": {"lattice_angstrom": [[4.858, 2.805, 0.0], [-6.478, 5.61, 0.0], [-1.201, 2.415, 39.391]], "species": ["Fe", "Fe", "Fe", "As", "As", "As", "Fe", "Fe", "Fe", "Fe", "Fe", "Fe", "As", "As", "As", "As", "As", "Zn", "Zn", "Zn", "Zn", "Zn", "O", "O", "O", "O", "O", "Zn", "Zn", "Zn", "Zn", "Zn", "O", "O", "O", "O", "O", "Zn", "Zn", "Zn", "Zn", "Zn", "O", "O", "O", "O", "O", "Zn", "Zn", "Zn", "Zn", "Zn", "O", "O", "O", "O", "O", "Zn", "Zn", "Zn", "Zn", "Zn", "O", "O", "O", "O", "O", "Zn", "Zn", "Zn", "Zn", "Zn", "O", "O", "O", "O", "O", "Zn", "Zn", "Zn", "Zn", "Zn", "O", "O", "O", "O", "O", "Zn", "Zn", "Zn", "Zn", "Zn", "O", "O", "O", "O", "O", "Zn", "Zn", "Zn", "Zn", "Zn", "O", "O", "O", "O", "O", "Fe", "Fe", "Fe", "Fe", "As", "As", "As", "As", "As", "Fe", "Fe", "Fe", "Fe", "Fe", "Fe", "Fe", "Fe", "As", "As", "As", "Fe", "Fe", "Fe", "Fe", "Fe", "Fe", "As", "As", "As", "Fe", "Fe", "Fe"], "cartesian_positions_angstrom": [[0.78, 1.672, -17.611], [1.703, 5.537, -17.557], [-2.439, 4.766, -16.35], [-1.158, 2.385, -16.414], [-0.271, 5.948, -16.442], [2.72, 1.329, -16.339], [-1.886, 6.716, -14.799], [3.111, 3.315, -14.864], [-4.358, 4.934, -14.843], [0.642, 1.49, -15.035], [-3.249, 2.515, -14.95], [-0.828, 4.164, -14.534], [-6.366, 5.627, -13.254], [-2.663, 5.208, -13.187], [1.201, 3.16, -13.421], [-1.564, 2.361, -13.183], [-0.011, 5.972, -13.195], [0.009, -0.001, -10.779], [1.587, 2.839, -10.884], [-3.187, 5.604, -10.752], [-1.637, 2.764, -10.717], [-0.0, 5.639, -10.715], [1.652, 0.963, -10.198], [3.22, 3.686, -10.121], [-1.606, 6.573, -10.071], [-3.225, 3.734, -10.073], [-0.027, 3.751, -10.137], [1.628, 0.949, -8.194], [3.234, 3.722, -8.141], [-1.617, 6.555, -8.098], [-3.236, 3.741, -8.096], [0.0, 3.737, -8.145], [-0.0, 5.6, -7.5], [-1.612, 2.791, -7.514], [-3.25, 5.621, -7.511], [1.613, 2.8, -7.518], [0.019, 0.022, -7.518], [-3.244, 5.615, -5.529], [-1.616, 2.8, -5.532], [0.0, 5.606, -5.52], [0.005, 0.009, -5.537], [1.619, 2.802, -5.538], [1.619, 0.938, -4.904], [-3.235, 3.741, -4.912], [-1.62, 6.55, -4.912], [3.238, 3.736, -4.911], [0.001, 3.736, -4.907], [1.619, 0.935, -2.929], [-3.239, 3.74, -2.929], [-1.619, 6.545, -2.929], [3.239, 3.74, -2.929], [0.0, 3.74, -2.929], [-3.239, 5.61, -2.296], [-1.619, 2.805, -2.296], [0.0, 5.61, -2.296], [0.0, 0.0, -2.296], [1.619, 2.805, -2.296], [-3.239, 5.61, -0.316], [-1.619, 2.805, -0.316], [0.0, 5.61, -0.316], [0.0, 0.0, -0.316], [1.619, 2.805, -0.316], [1.619, 0.935, 0.316], [-3.239, 3.74, 0.316], [-1.619, 6.545, 0.316], [3.239, 3.74, 0.316], [0.0, 3.74, 0.316], [1.619, 0.935, 2.296], [-3.239, 3.74, 2.296], [-1.619, 6.545, 2.296], [3.239, 3.74, 2.296], [0.0, 3.74, 2.296], [-3.239, 5.61, 2.929], [-1.619, 2.805, 2.929], [0.0, 5.61, 2.929], [0.0, 0.0, 2.929], [1.619, 2.805, 2.929], [-3.242, 5.613, 4.901], [-1.615, 2.793, 4.913], [-0.001, 5.607, 4.896], [-0.013, 0.011, 4.918], [1.625, 2.813, 4.914], [1.621, 0.937, 5.521], [-3.242, 3.739, 5.514], [-1.617, 6.542, 5.518], [3.232, 3.742, 5.572], [-0.002, 3.746, 5.532], [-1.597, 6.537, 7.487], [-3.237, 3.739, 7.479], [-0.009, 3.748, 7.51], [-4.863, 6.554, 7.5], [3.217, 3.742, 7.587], [-1.606, 8.392, 8.098], [1.576, 2.792, 8.154], [-3.227, 5.61, 8.115], [-1.632, 2.841, 8.138], [0.02, 5.622, 8.176], [-3.179, 5.588, 10.056], [4.802, 2.808, 10.079], [1.582, 2.813, 10.161], [0.059, 5.656, 10.139], [-1.624, 2.783, 10.135], [-4.84, 6.475, 10.673], [3.206, 3.736, 10.49], [-1.594, 6.547, 10.753], [-0.052, 3.796, 10.803], [-3.2, 3.766, 10.86], [-4.618, 6.196, 12.536], [-0.391, 4.134, 12.677], [-1.773, 6.292, 12.668], [-2.876, 4.181, 12.749], [1.713, 2.872, 13.282], [4.384, 3.125, 13.223], [-1.459, 2.599, 14.352], [0.242, 6.02, 14.221], [-3.483, 6.169, 14.63], [-1.689, 4.819, 15.149], [3.056, 3.206, 15.424], [0.559, 3.825, 15.094], [0.82, 1.412, 15.228], [-1.463, 7.38, 15.066], [-0.925, 2.469, 16.849], [-3.657, 6.895, 17.074], [-0.223, 5.76, 16.939], [-6.102, 5.5, 17.211], [-2.475, 4.504, 17.409], [1.394, 3.719, 17.252], [0.851, 1.794, 18.756], [-1.841, 6.463, 18.806], [-3.004, 2.694, 18.848], [3.305, 3.346, 18.61], [-4.335, 5.087, 18.875], [-0.462, 3.988, 18.934], [-1.089, 2.177, 20.521], [-3.727, 7.001, 20.39], [-0.007, 6.048, 20.502], [-6.274, 5.568, 20.344], [-2.399, 4.605, 20.399], [1.564, 3.668, 20.422]]}}], "notes_on_the_results": {"notes": ["at electron barriers under 0.37 eV the Fermi level is inside r²SCAN's own conduction band, whose electrons may hold the barrier up", "the learned potential has this contact's own cell up to 7% from r²SCAN's, so its choice of cells is less sure", "the learned potential has no spin; in r²SCAN the moments were started parallel, and some may have turned over; no other start was tried, though another order may lie lower, and the real crystal may be antiferromagnetic or nonmagnetic"]}, "run_times": ["structure search with the learned potential PET-MAD (139 atoms): 1,352 s on 16 vCPUs (AMD EPYC).", "r²SCAN relaxation in our DFT code (139 atoms): 2,652 s on 16 vCPUs (Intel Xeon).", "r²SCAN relaxation of a contact's cell in our DFT code (139 atoms): 780 s on 32 vCPUs (AMD EPYC).", "r²SCAN single point of a contact's cell in our DFT code (139 atoms): 242 s on 60 vCPUs (AMD EPYC).", "r²SCAN single point of the bulk semiconductor in our DFT code (4 atoms): 3 s on 16 vCPUs (AMD EPYC).", "r²SCAN single points of the bulk references in our DFT code, 6 runs (1 to 6 atoms): 3 to 14 s each on 8 vCPUs (AMD EPYC, Intel Xeon).", "r²SCAN relaxation of the bulk contact, strained and unstrained, in our DFT code (6 atoms): 402 s on 4 vCPUs (Intel Xeon)."]}